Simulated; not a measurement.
{"formula": "Ca2FeGaO5", "space_group": "Pnma", "property": "Bader charges", "method": {"name": "r²SCAN+U (U = 2.5 eV on Fe), with Bader's analysis of the density", "program": "our DFT code", "known_error": "In our tests on over 100 crystals, our DFT code's and VASP's mean charges of an element differed by 0.01 e in the median, and by about 0.3 e at most, in perchlorates, where our DFT code's match a calculation with all the electrons."}, "notes": ["A Bader charge is not an oxidation state: in a salt it's usually smaller, and in an alloy it also counts how the atoms share the space.", "Our own script averages the atoms' charges, and gives any maximum of the density on a bond between two like atoms of a non-metal or metalloid to those atoms.", "The remaining notes are on the crystal's structure and ground state.", "In our tests on oxides, the gap in r²SCAN with a U missed measured ones by 0.5 eV on average, and was about as often too wide as too narrow.", "r²SCAN+U can choose the wrong magnetic order, or give one to a crystal that really has none."], "structure": {"cell": {"a": 5.41, "b": 14.592, "c": 5.62}, "sites": [["Ca", "8d", 0.0225, 0.1087, 0.4745], ["Fe", "4a", 0, 0, 0], ["Ga", "4c", 0.0472, 0.25, 0.932], ["O", "4c", 0.3923, 0.25, 0.8697], ["O", "8d", 0.0331, 0.6427, 0.9227], ["O", "8d", 0.2338, 0.5166, 0.2667]], "relaxed_in": "r²SCAN+U (U = 2.5 eV on Fe)", "starting_structure": "a calculated one from the Materials Project"}, "values": {"mean_charges_e": {"Ca": 1.59, "Fe": 1.88, "Ga": 1.88, "O": -1.39}, "mean_basin_volumes_Å3": {"Ca": 11.7, "Fe": 7.4, "Ga": 9.2, "O": 14.2}}, "ground_state": {"method": "r²SCAN+U", "program": "our DFT code", "energy_above_hull_meV_per_atom": 0, "magnetic_order": "antiferromagnetic"}, "run_times": {"this_property": ["Our DFT code, r²SCAN+U single point with Bader charges (36 atoms, 100 k-points, spin-polarised): 43 s on 16 vCPUs (AMD EPYC)."]}}